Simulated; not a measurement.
{"material": "amorphous Ga₀.₆Si₀.₄O₁.₀₃N₀.₄₄ on GaN", "family": "amorphous insulators on GaN and silicon carbide", "design": {"channel": "GaN", "host": "Ga", "guest": "Si", "share": 0.4, "nitrogen": 0.3}, "what": "one cell of amorphous Ga₀.₆Si₀.₄O₁.₀₃N₀.₄₄", "formula": "Ga30N22O52Si20", "method": "Quenched from the melt with the learned potential PET-MAD, which also gave the vibrations, and relaxed with its cell in r²SCAN (our DFT code). The gap with vibrations is from one snapshot, so its difference from the gap at rest is noisy. A gap is at Γ. It passes over one filled level for every 20 anions, and up to as many empty ones that are spread over fewer than ten atoms. The optical permittivity is from r²SCAN in VASP.", "check_against_measurements": {"summary": "Barriers for holes were compared with 18 photoemission values from three groups, mostly of simple oxides on GaN. A change of insulator within one group's values was 0.63 eV off, against 1.03 eV for predicting no change, but among the metal oxides alone it was hardly better than predicting no change. Barriers for electrons failed the same check (1.6 eV off, no better than no change), and oxynitrides, the interface's own dipole and the other properties are unchecked.", "properties": {"barrier for holes": {"bar": "missed, with an error in a change of 0.63 eV, where 0.5 was allowed and predicting no change gives 1.03", "least_change_taken_as_resolved": "0.65 eV"}}, "failed": {"barrier for electrons": "an error in a change of 1.63 eV, against a bar of 0.50 and 1.60 for predicting no change"}}, "known_limit": "Against 12 measured cases on GaN and SiC, ten of this method's conduction edges were within about 0.8 eV, as often high as low. MgO's was about 3 eV too low, and that of an oxide of Al and Ti 1.5 eV too high. So a change in the barrier for electrons between insulators was no better than predicting none.", "caveats": ["By our own rule, a cell is partly crystallised if its cations' strongest Bragg peak is over half a perfect crystal's. Glassy ones have 0.15 to 0.4 of it, and some lie between.", "The hybrid's gaps of these glasses can miss those of real films by about 2 eV either way. Silica's is 9.9 eV against a measured 8.9 (Afanas'ev and Stesmans, 2000), and MgO's barriers on GaN are 2.3 eV for holes and 0.1 for electrons, against a measured 1.2 and 2.8 (Supardan and colleagues, 2019)."], "quench_ps": 14.4, "partly_crystallised": false, "density_g_cm3": 3.628, "optical_permittivity_zz": 3.099, "gap_ev": {"r2scan": 2.786, "hse06": 3.785, "dielectric_dependent_pbe0": 5.181, "dielectric_dependent_pbe0_with_vibrations": 4.845}, "cations": {"Ga": {"anions_around": 4.0, "median_bond_angstrom": 1.901}, "Si": {"anions_around": 4.0, "median_bond_angstrom": 1.648}}, "largest_force_left_ev_angstrom": 0.014, "structure_from_learned_potential": {"lattice_angstrom": [[12.066, 0.0, 0.0], [0.0, 12.066, 0.0], [0.0, 0.0, 12.066]], "sites_fractional": [["Ga", 0.9967, 0.5243, 0.5393], ["Ga", 0.1584, 0.2521, 0.328], ["O", 0.4852, 0.5323, 0.3216], ["Ga", 0.1564, 0.7712, 0.9689], ["N", 0.9138, 0.4823, 0.3996], ["N", 0.109, 0.4308, 0.5894], ["N", 0.6338, 0.6955, 0.3913], ["Si", 0.3948, 0.6031, 0.2515], ["Si", 0.4194, 0.9294, 0.5755], ["N", 0.8582, 0.4945, 0.6335], ["Ga", 0.8613, 0.3579, 0.7071], ["N", 0.9348, 0.2403, 0.7736], ["Ga", 0.2153, 0.4483, 0.6997], ["N", 0.2392, 0.2813, 0.6828], ["N", 0.4408, 0.0738, 0.5786], ["N", 0.2768, 0.0838, 0.0407], ["Ga", 0.9286, 0.1971, 0.5019], ["Si", 0.9319, 0.736, 0.881], ["N", 0.1111, 0.0368, 0.7845], ["Si", 0.507, 0.1316, 0.2464], ["O", 0.4551, 0.6381, 0.1329], ["O", 0.4068, 0.2471, 0.9444], ["O", 0.8262, 0.2949, 0.5591], ["O", 0.3463, 0.9106, 0.4639], ["Si", 0.5417, 0.1301, 0.4957], ["Si", 0.1572, 0.2991, 0.5637], ["O", 0.2087, 0.951, 0.2028], ["O", 0.4149, 0.0328, 0.2111], ["Ga", 0.912, 0.8486, 0.3383], ["O", 0.1291, 0.3859, 0.2484], ["O", 0.9741, 0.2449, 0.0831], ["Ga", 0.6909, 0.8225, 0.0333], ["Ga", 0.912, 0.375, 0.0419], ["O", 0.7693, 0.8698, 0.5078], ["O", 0.2423, 0.1646, 0.2482], ["Ga", 0.8493, 0.5649, 0.2765], ["O", 0.4187, 0.8343, 0.0502], ["N", 0.7656, 0.9279, 0.3028], ["Ga", 0.0895, 0.2002, 0.7584], ["Ga", 0.25, 0.9649, 0.7657], ["O", 0.9964, 0.9587, 0.2575], ["O", 0.7341, 0.9595, 0.0667], ["O", 0.0624, 0.2011, 0.5822], ["Ga", 0.7074, 0.773, 0.2841], ["O", 0.1965, 0.4946, 0.8721], ["Ga", 0.9756, 0.3798, 0.2943], ["O", 0.6279, 0.0784, 0.2228], ["Si", 0.2836, 0.0611, 0.1813], ["O", 0.4341, 0.5616, 0.9011], ["O", 0.0575, 0.8714, 0.6467], ["N", 0.8656, 0.0717, 0.4391], ["N", 0.8653, 0.7232, 0.25], ["Si", 0.0844, 0.5314, 0.9499], ["Ga", 0.3644, 0.1798, 0.6635], ["O", 0.3422, 0.8917, 0.6817], ["Ga", 0.9362, 0.0976, 0.3046], ["O", 0.7624, 0.345, 0.0355], ["O", 0.2352, 0.9055, 0.915], ["O", 0.1317, 0.5243, 0.0772], ["Ga", 0.456, 0.6879, 0.9852], ["Ga", 0.3711, 0.964, 0.9887], ["Ga", 0.7294, 0.6584, 0.8885], ["O", 0.725, 0.1344, 0.771], ["Ga", 0.6745, 0.3885, 0.9125], ["N", 0.0377, 0.0321, 0.0604], ["Si", 0.6155, 0.5591, 0.3549], ["Ga", 0.1405, 0.0572, 0.9475], ["O", 0.6106, 0.8043, 0.168], ["O", 0.2298, 0.2818, 0.4546], ["O", 0.5615, 0.4085, 0.0237], ["O", 0.2844, 0.5312, 0.2355], ["N", 0.0006, 0.2333, 0.3497], ["O", 0.7024, 0.3583, 0.7682], ["O", 0.0158, 0.8462, 0.439], ["N", 0.6986, 0.5396, 0.2377], ["O", 0.9883, 0.8565, 0.8513], ["N", 0.0779, 0.8046, 0.1037], ["O", 0.8974, 0.0166, 0.7366], ["O", 0.864, 0.1084, 0.94], ["O", 0.1777, 0.7303, 0.5109], ["Si", 0.9298, 0.1223, 0.0553], ["Ga", 0.2865, 0.7829, 0.4225], ["N", 0.2915, 0.3631, 0.087], ["Si", 0.8442, 0.6386, 0.6532], ["Si", 0.008, 0.9429, 0.7484], ["Si", 0.8531, 0.1276, 0.8049], ["O", 0.9156, 0.4575, 0.1747], ["O", 0.8454, 0.0999, 0.1702], ["O", 0.499, 0.2117, 0.7631], ["Si", 0.7562, 0.9846, 0.4413], ["Si", 0.211, 0.45, 0.1585], ["O", 0.6536, 0.4713, 0.4493], ["O", 0.3122, 0.5608, 0.7194], ["O", 0.3316, 0.0987, 0.7995], ["O", 0.4917, 0.0356, 0.9264], ["O", 0.1406, 0.2145, 0.9094], ["O", 0.7209, 0.6704, 0.6143], ["O", 0.6029, 0.7398, 0.9364], ["O", 0.5296, 0.8534, 0.5779], ["O", 0.9839, 0.4467, 0.9308], ["Ga", 0.4581, 0.7998, 0.1958], ["Ga", 0.639, 0.2316, 0.6989], ["O", 0.2843, 0.6928, 0.924], ["N", 0.365, 0.733, 0.3006], ["Si", 0.4435, 0.1438, 0.8663], ["N", 0.8449, 0.6785, 0.7889], ["Ga", 0.9348, 0.7468, 0.111], ["O", 0.4953, 0.2392, 0.1737], ["Ga", 0.2563, 0.2432, 0.9995], ["Ga", 0.6797, 0.4673, 0.108], ["Si", 0.054, 0.7772, 0.5456], ["Ga", 0.4424, 0.3342, 0.0743], ["N", 0.0483, 0.6638, 0.9195], ["N", 0.8345, 0.7487, 0.9928], ["O", 0.639, 0.0409, 0.4698], ["O", 0.4926, 0.163, 0.3748], ["O", 0.5923, 0.2377, 0.5579], ["Ga", 0.7888, 0.4367, 0.4989], ["N", 0.9672, 0.6724, 0.5832], ["Si", 0.0821, 0.9357, 0.1539], ["O", 0.7147, 0.5298, 0.959], ["Si", 0.7364, 0.012, 0.1877], ["Ga", 0.6486, 0.7718, 0.529], ["Si", 0.3107, 0.5795, 0.8522]]}, "structure_after_r2scan": {"lattice_angstrom": [[11.739, 0.225, 0.268], [0.225, 12.141, -0.122], [0.268, -0.122, 12.196]], "sites_fractional": [["Ga", 0.0013, 0.5216, 0.533], ["Ga", 0.1552, 0.2571, 0.3272], ["O", 0.4799, 0.541, 0.3255], ["Ga", 0.166, 0.7665, 0.9672], ["N", 0.9105, 0.4888, 0.3995], ["N", 0.1158, 0.4284, 0.5851], ["N", 0.6343, 0.704, 0.3869], ["Si", 0.3916, 0.6018, 0.2463], ["Si", 0.4275, 0.9273, 0.5752], ["N", 0.8599, 0.4983, 0.6336], ["Ga", 0.8581, 0.3615, 0.7045], ["N", 0.9329, 0.2476, 0.7771], ["Ga", 0.2193, 0.4425, 0.6946], ["N", 0.2286, 0.2725, 0.6833], ["N", 0.4363, 0.0704, 0.5825], ["N", 0.2786, 0.0709, 0.038], ["Ga", 0.9206, 0.2015, 0.4932], ["Si", 0.9365, 0.7378, 0.8811], ["N", 0.1091, 0.0348, 0.7857], ["Si", 0.4934, 0.1478, 0.254], ["O", 0.4585, 0.631, 0.1278], ["O", 0.4221, 0.2236, 0.9635], ["O", 0.816, 0.3025, 0.561], ["O", 0.3677, 0.9022, 0.4604], ["Si", 0.5429, 0.1274, 0.5062], ["Si", 0.1533, 0.2913, 0.5612], ["O", 0.2056, 0.9513, 0.2067], ["O", 0.4071, 0.0472, 0.2207], ["Ga", 0.9236, 0.8327, 0.3582], ["O", 0.1265, 0.3926, 0.2518], ["O", 0.9759, 0.2443, 0.0854], ["Ga", 0.687, 0.8287, 0.0304], ["Ga", 0.9191, 0.3755, 0.0402], ["O", 0.7955, 0.8646, 0.4656], ["O", 0.2114, 0.1692, 0.2212], ["Ga", 0.8461, 0.5721, 0.2772], ["O", 0.4115, 0.8261, 0.0492], ["N", 0.7287, 0.9503, 0.291], ["Ga", 0.0918, 0.2015, 0.7694], ["Ga", 0.253, 0.9621, 0.7655], ["O", 0.9846, 0.9484, 0.2611], ["O", 0.7195, 0.9678, 0.0606], ["O", 0.0519, 0.2037, 0.5727], ["Ga", 0.7025, 0.7926, 0.2825], ["O", 0.2063, 0.4908, 0.8729], ["Ga", 0.9671, 0.3812, 0.2907], ["O", 0.6155, 0.1195, 0.1907], ["Si", 0.277, 0.0601, 0.1778], ["O", 0.4516, 0.546, 0.8961], ["O", 0.0509, 0.8762, 0.6384], ["N", 0.8627, 0.0762, 0.4302], ["N", 0.8649, 0.7296, 0.2539], ["Si", 0.0903, 0.5342, 0.951], ["Ga", 0.3616, 0.1751, 0.6743], ["O", 0.3444, 0.8853, 0.676], ["Ga", 0.9335, 0.0991, 0.2955], ["O", 0.7679, 0.3489, 0.0291], ["O", 0.2383, 0.898, 0.9089], ["O", 0.1279, 0.5323, 0.0794], ["Ga", 0.4609, 0.677, 0.9806], ["Ga", 0.3757, 0.9523, 0.9802], ["Ga", 0.735, 0.6546, 0.8975], ["O", 0.7186, 0.151, 0.7867], ["Ga", 0.6693, 0.3924, 0.9167], ["N", 0.0345, 0.0267, 0.0655], ["Si", 0.6114, 0.5677, 0.3566], ["Ga", 0.1401, 0.0485, 0.9491], ["O", 0.6086, 0.7995, 0.1636], ["O", 0.2312, 0.2683, 0.4505], ["O", 0.5612, 0.3975, 0.0386], ["O", 0.2862, 0.5257, 0.2279], ["N", 0.992, 0.237, 0.3442], ["O", 0.6939, 0.3691, 0.77], ["O", 0.0511, 0.8169, 0.4282], ["N", 0.697, 0.5379, 0.2408], ["O", 0.9853, 0.8572, 0.845], ["N", 0.0831, 0.8021, 0.102], ["O", 0.8926, 0.0241, 0.7385], ["O", 0.8693, 0.1131, 0.9411], ["O", 0.204, 0.7276, 0.5338], ["Si", 0.9289, 0.1246, 0.0568], ["Ga", 0.295, 0.7816, 0.4261], ["N", 0.2823, 0.3628, 0.0734], ["Si", 0.8545, 0.6415, 0.6581], ["Si", 0.0052, 0.9456, 0.747], ["Si", 0.8514, 0.137, 0.8104], ["O", 0.9145, 0.4593, 0.1728], ["O", 0.8384, 0.1042, 0.1673], ["O", 0.4926, 0.2086, 0.7667], ["Si", 0.7554, 0.9903, 0.4246], ["Si", 0.2058, 0.4512, 0.1554], ["O", 0.6459, 0.4884, 0.4571], ["O", 0.3288, 0.5398, 0.717], ["O", 0.3318, 0.0934, 0.8072], ["O", 0.4997, 0.0145, 0.9105], ["O", 0.1413, 0.205, 0.9159], ["O", 0.7364, 0.6879, 0.6138], ["O", 0.6027, 0.7426, 0.9347], ["O", 0.5466, 0.8585, 0.5846], ["O", 0.9902, 0.4508, 0.9322], ["Ga", 0.4529, 0.7928, 0.1894], ["Ga", 0.6358, 0.2413, 0.7022], ["O", 0.2995, 0.6833, 0.9173], ["N", 0.353, 0.7323, 0.2916], ["Si", 0.4502, 0.1306, 0.8683], ["N", 0.8509, 0.6754, 0.7939], ["Ga", 0.9363, 0.7495, 0.1133], ["O", 0.4496, 0.2649, 0.2145], ["Ga", 0.256, 0.2306, 0.0071], ["Ga", 0.6791, 0.4649, 0.1131], ["Si", 0.0705, 0.7706, 0.5504], ["Ga", 0.4366, 0.328, 0.0838], ["N", 0.0571, 0.6658, 0.9155], ["N", 0.8365, 0.7497, 0.9964], ["O", 0.6469, 0.0359, 0.4976], ["O", 0.5062, 0.1532, 0.3835], ["O", 0.5824, 0.2392, 0.5662], ["Ga", 0.7836, 0.4482, 0.5034], ["N", 0.9816, 0.6695, 0.5875], ["Si", 0.0798, 0.9308, 0.1571], ["O", 0.6999, 0.5333, 0.9679], ["Si", 0.7182, 0.0288, 0.1779], ["Ga", 0.6592, 0.7713, 0.5219], ["Si", 0.3262, 0.5644, 0.8483]]}, "run_times": ["r²SCAN and HSE06 on the channel's crystal in our DFT code (4 atoms): 11 s on 16 vCPUs (Intel Xeon).", "melt, quench and vibrations of the glass with PET-MAD, 6 runs (124 atoms): 1,960 to 2,865 s each on 4 vCPUs (AMD EPYC).", "r²SCAN relaxation of the glass in our DFT code, 6 runs (124 atoms): 191 to 854 s each on 16 vCPUs (AMD EPYC, Intel Xeon).", "levels of the glass in our DFT code, once with HSE06 and twice with dielectric-dependent PBE0, 6 runs (124 atoms): 602 to 802 s each on 16 vCPUs (Intel Xeon).", "melt and quench of the insulator on the channel with PET-MAD, 10 runs (312 atoms): 718 to 1,757 s each on 16 vCPUs (AMD EPYC, Intel Xeon).", "r²SCAN relaxation of the stack in our DFT code, 10 runs (402 atoms): 691 to 1,181 s each on 16 vCPUs (AMD EPYC, Intel Xeon)."]}